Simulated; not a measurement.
{"formula": "GaAlP2", "space_group": "R3m", "property": "point defect", "of": {"defect": "Al vacancy"}, "method": {"name": "r²SCAN supercell at one k-point, searched from several starting structures in PBEsol, corrected for its size, and set against HSE06's band edges", "program": "VASP 6.6.1, with our DFT code for the band edges and the permittivity, and pydefect 0.10.1 for the correction", "known_error": "This sort of defect wasn't checked systematically, but donors' levels deeper than 0.1 eV were 0.4 eV from measured ones on average, and anion vacancies' 0.6 eV; formation energies were 0.5 eV off for Schottky and Frenkel pairs, nearly all in halides, and a like calculation of neutral oxygen vacancies was 0.8 eV off."}, "notes": ["Charges from +3 to −3 were calculated, in a supercell of 48 atoms whose images lie 10.2 Å apart. There, at one mean-value k-point, away from Γ, VASP relaxed 46 defect structures with PBEsol, and then, with r²SCAN, the best at each charge that the defect held. A relaxation stops, often at its first step in the second functional, once it is predicted to gain under 4 meV more in the first or 8 meV in the second, and that gain is counted. One that runs out of steps may have up to 50 meV left. The size correction (after Kumagai and Oba) uses a static permittivity of 10.4 to 10.5 by axis.", "At a charge of −1 or above, the vacancy's holes can bond the anions around it in many ways. So further starting structures brought those anions together, or moved one towards the empty site. The most promising new structures, if any, were also relaxed in r²SCAN, and count where it finds them clearly lower. A still lower one isn't ruled out.", "The remaining notes are on the crystal's structure and ground state.", "The gap in r²SCAN is typically 20 to 30% too narrow, by our tests."], "caution": "Some of these results are doubtful; see the notes after them.", "values": {"host_band_gap_eV": 2.26, "stable_charges": null, "transition_levels": [{"charges": "+3/+1", "above_valence_band_eV": 0.67, "below_conduction_band_eV": 1.59}, {"charges": "+1/-1", "above_valence_band_eV": null, "below_conduction_band_eV": null}, {"charges": "-1/-2", "above_valence_band_eV": null, "below_conduction_band_eV": null}, {"charges": "-2/-3", "above_valence_band_eV": 1.58, "below_conduction_band_eV": 0.68}], "formation_energy_with_fermi_level_at_valence_band_top_eV": {"+3": 1.26, "+2": 2.15, "+1": 2.6, "0": 3.98, "-1": null, "-2": 5.85, "-3": 7.43}, "formation_energy_with_fermi_level_in_mid_gap_eV": null, "growth_for_these_energies": {"favours_the_defect": "most", "chemical_potentials_from_elements_at_0_K_eV": {"Al": -1.49}, "in_equilibrium_with": ["elemental P", "solid AlP from the Materials Project"]}, "opposite_growth": {"chemical_potentials_from_elements_at_0_K_eV": {"Al": -0.44}, "in_equilibrium_with": ["elemental Ga", "solid AlP from the Materials Project", "solid GaP from the Materials Project"], "adds_to_formation_energy_eV": 1.05}, "unpaired_electrons": {"+3": 0, "+1": 0, "-1": 0, "-2": 1, "-3": 0}, "capture_of_a_carrier": {"charge_before": 3, "captures": "electron", "zero_phonon_line_eV": 1.37, "relaxation_energy_eV": 0.21, "mean_phonon_energy_meV": 17, "huang_rhys_factor": 12.5, "classical_barrier_to_nonradiative_capture_eV": 1.61, "emission_peak_if_radiative_eV": 1.16, "emission_width_at_300_K_eV": 0.25}}, "structure": {"cell": {"a": 3.866, "c": 18.936}, "sites": [["Ga", "3a", 0, 0, 0], ["Al", "3a", 0, 0, 0.4997], ["P", "3a", 0, 0, 0.125], ["P", "3a", 0, 0, 0.6249]], "relaxed_in": "r²SCAN", "starting_structure": "a guess, made by putting other elements into another crystal's structure, and relaxing or resizing it with learned potentials"}, "ground_state": {"method": "r²SCAN", "program": "our DFT code", "energy_above_hull_meV_per_atom": 3, "magnetic_order": "none"}, "notes_on_the_results": {"notes": ["Aligned by the mean electrostatic potential, HSE06's valence-band top lies 0.29 eV below r²SCAN's, and its conduction-band bottom 0.09 eV above r²SCAN's, whose gap is 1.89 eV with the supercell's settings. Unless it is said below, a deep level stays put while those edges move, so its depth changes by that edge's shift.", "The level (+3/+1) takes more than one electron at once (negative U), and there the charge +2 lies 0.22 eV higher.", "At a charge of −3, its 4 nearest P (at first 2.37 Å away) move about 0.15 Å inwards. At a charge of −2, with one unpaired electron and 45% of the atoms' spin on one P, its 4 nearest P (at first 2.37 Å away) move about 0.15 Å inwards. At a charge of +1, one P atom nearby moves 2.4 Å, into the empty site, and then has 3 P at 2.26 Å. At a charge of +3, one P atom nearby moves 2.3 Å, into the empty site, and then has 3 P at 2.26 Å.", "At a charge of −1 it or the atoms near it can rearrange, but the best such structure that was found misses being stable by 0.48 eV where it comes nearest: one P atom nearby moves 2.4 Å, into the empty site, and then has 3 P at 2.25 to 2.28 Å.", "These energies put the crystal 3 meV per atom above its competing phases of other formulas, which is within the functional's error, so it is taken as level with them, which narrows the chemical potentials' range or fixes them.", "At a charge of +3 the defect can capture an electron from the conduction-band bottom, which frees 1.37 eV. The atoms then move, by 4.7 amu^½ Å in mass-weighted distance, and give 0.21 eV to phonons, so the emission peaks at 1.16 eV. By the forces that set off that motion, the phonons' mean energy is 17 meV, and so the Huang–Rhys factor is 13. That makes the band 0.14 eV wide at half its height in the cold, and 0.25 eV at 300 K. The two states' parabolas cross 1.6 eV up, which is the classical barrier to capture without light. Any error in HSE06's gap passes into these energies. This capture is at the level (+3/+2), 0.89 eV above the valence-band top and 1.37 eV below the conduction-band bottom. That isn't among the levels above, since the state at a charge of +2 misses being stable by 0.22 eV where it comes nearest. In that state, with one unpaired electron and 49% of the atoms' spin on two Ga, one P atom nearby moves 2.3 Å, into the empty site, and then has 3 P at 2.26 Å. Stiff modes rule the phonons' mean energy, so the Huang–Rhys factor is a lower bound. In our tests in GaN, this method's emission peaks were 0.15 to 0.9 eV too low.", "The closed shell at a charge of −1 came out unstable beside a stable open one, from whose structure it wasn't started. So a lower form or spin of it may have been missed, and its energy and levels aren't settled. That charge may be the lowest in mid-gap, so the energy there isn't settled.", "These numbers aren't settled, and are only for information. The charges that came out stable are +3, +1, −2 and −3. With the Fermi level at the valence-band top, the formation energy came out at 5.25 eV at a charge of −1. Counted from the valence-band top, the runs put the level (+1/−2) at 1.08 eV. In mid-gap the formation energy came out at 3.59 eV.", "The size correction reaches 2.2 eV, so the energy at a charge of −3 is less sure. At a charge of +1 and +3 it has in effect become P on Al's site beside a vacancy of P. No barrier to that change was calculated, so a plain vacancy may persist, with other levels. Only the nearest neighbours are listed, so longer bonds may be left out."]}, "run_times": {"this_property": ["Our DFT code, r²SCAN single point (4 atoms, 108 k-points): 4 s on 4 vCPUs (AMD EPYC).", "Our DFT code, HSE06 single point with band energies (4 atoms, 108 k-points, bands at 1 k-point): 13 s on 16 vCPUs (AMD EPYC).", "Our DFT code, r²SCAN single point with band energies (4 atoms, 256 k-points, bands at 4 k-points): 3 s on 4 vCPUs (AMD EPYC).", "Our DFT code, r²SCAN DFPT Γ-point phonons, permittivity and Born charges with their ground state (4 atoms, 196 k-points, further k-points of its own for the field's response): 23 s on 4 vCPUs (AMD EPYC).", "pydefect, finite-size charge corrections, 52 runs: 1 to 3 s each on 4 vCPUs, summing to 1.9 min.", "Its runs, timed or not, include those on the perfect crystal, and any on an element, but not those behind its hull of competing phases."]}}